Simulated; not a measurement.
{"step": "HCOOH* → HCO* + OH*", "covered_by": "F*, 12 in the cell, or 10.8 a nm²", "face": "Mo(321)", "about": "Part of a network of reactions for the thermal atomic layer deposition of Mo on itself. The slab was cut from the crystal at rev-vdW-DF2's lattice (a = 3.149 Å), and is 8.2 Å thick, with its lowest 45% of atoms held. It has narrow (110) terraces, between close-packed steps. In rev-vdW-DF2's tests of this slab with Cl, CO and an adatom, a finer k-mesh than the energies' moved an energy of adsorption by up to 0.02 eV (0.9%), a wider cell (where the site was the same) by 0.010 eV (0.5%), and more held layers by 0.007 eV (0.4%), where the percentages are of those energies' mean size.", "method": "Plane-wave PAW DFT in our DFT code. rev-vdW-DF2 made the structures and vibrations, from starts that learned potentials proposed, and r²SCAN+rVV10, optB88-vdW and RPBE are single points on those structures. optB88-vdW is close kin to rev-vdW-DF2, so their agreement shows little. RPBE has no dispersion, so it binds large fragments too weakly, to the slab and to each other. A star marks what is adsorbed. Energies are electronic, with no zero-point energy unless they say so. PET-MAD ran with D3 dispersion. The slab is Mo66, with its lowest 30 atoms held, in a cell of 1.11 nm² by 25 Å, with a dipole correction. Its k-mesh is 2×2 shifted for structures and 3×3 for energies, which are extrapolated from a Gaussian smearing of 0.2 eV. Each energy had a search for lower electronic states. rev-vdW-DF2's also tested for a magnet, and the other methods have spin only where it found one. In a bond or a structure the slab's atoms are marked (s) and the layer's (l), and z is from the slab's highest atom under the layer alone. Atoms count as bonded within 1.22 times the sum of their covalent radii plus 0.1 Å, and hollows of different stacking aren't told apart. Wavenumbers are with the slab held still, so by the reduced mass the stretch of a bond to one of its atoms is too low, by up to about half where that atom is much the lighter. The layer is held still too, so the stretch of a heavy atom's bond to one of its light atoms can be several times too low. The layer's copies are spectators, and whatever the equation names is added to them. Every structure has that same count, which stay whole on the slab but are arranged anew, and its energy is taken against the layer alone, as its own search arranged it, which needn't be the lowest way. What is added can squeeze the spectators into the rest of a small cell, which can cost more than on a wide face at this coverage. Only a metal atom that is added, bare or in a complex, may bond to spectators, and not if one of its ligands is their like. Any other bond to one counts as another species, and so as another step. Whether such a layer would form, or last at a process's temperature, isn't tested here. Each reactant and product is at its lowest found, in a cell of its own with the whole layer.", "the_layer_alone_in_rev-vdW-DF2": {"copies_by_their_bonds": {"F to 2 Mo": 6, "F to 3 Mo": 6}}, "search": "The learned potential PET-MAD began 18 scans and 40 guesses with the bonds half made, tried tops in 64 further arrangements of the spectators, and refined the lowest. DFT tried 3 of its lowest paths, and a lower one may exist. Moves between sites, of the spectators too, are taken to be faster than the step.", "known_errors": ["Against 15 barriers of small molecules on Ru, Rh, Ir and NiAl, derived from measurements (three are those of functionals that match molecular beams, one of them RPBE), the mean absolute error was 0.41 eV (46% of the mean size) in rev-vdW-DF2, 0.50 (55%) in r²SCAN+rVV10, 0.35 (39%) in optB88-vdW and 0.16 (18%) in RPBE. On average rev-vdW-DF2 put the 7 from the gas 0.56 eV (77%) too low, the 5 splittings on the surface 0.29 eV (31%) too low and the 3 recombinations 0.28 eV (22%) too high. In rev-vdW-DF2, 29 differences between them of over 0.2 eV (0.87 on average) were 58% off, and 86% had the right sign. So rev-vdW-DF2 missed our pass mark (0.2 eV and 25%, with differences under 50% off and 85% right in sign). RPBE met it. Trends between faces are barely tested. No measured case had a halogen, a precursor or a large ligand, or was on Mo or a silicide.", "That check is of clean faces. Among spectators only two values were checked, water's binding among O on Ru and CO's barrier to burning among O on Rh (with 0.44 of a layer, against the measured 0.5), and the mean absolute error was 0.18 eV (20% of the mean size) in rev-vdW-DF2, 0.33 (37%) in r²SCAN+rVV10, 0.18 (21%) in optB88-vdW and 0.27 (30%) in RPBE. These are too few for a pass.", "A lower arrangement may exist. A fragment that is no step's reactant has seldom had such a start.", "Of 161 random states and tops on covered faces, a search twice as long from another seed found one lower by over 0.1 eV for 29 (18%), by 1.12 eV at most, and only a higher one for 25. It found one for 1 of the 2 that had none.", "In 14 random cases with no spin in the narrower cells, VASP's r²SCAN+rVV10 gave the saddles' heights over their two ends within 0.008 eV of this program's on average (1.0% of their mean size), and 0.04 eV at worst."], "outcome": "The top is a saddle that was converged on DFT's forces, with a negative curvature along its mode. DFT relaxations from its two sides gave the structures before and after it. Those could stop at 0.05 eV/Å, so either may be a shelf and no true minimum.", "top_above_the_reactants_eV": {"covered": {"rev-vdW-DF2": 0.41, "r²SCAN+rVV10": 0.39, "optB88-vdW": 0.51, "RPBE": 1.04, "range": "0.65 eV, 111% of their mean size (0.12 eV without RPBE)"}, "clean": {"rev-vdW-DF2": 0.24, "r²SCAN+rVV10": 0.25, "optB88-vdW": 0.22, "RPBE": 0.52}}, "top_above_the_free_molecule_eV": {"covered": {"rev-vdW-DF2": -0.23, "r²SCAN+rVV10": -0.44, "optB88-vdW": -0.22, "RPBE": 1.26, "range": "1.70 eV, 316% of their mean size (0.22 eV without RPBE)", "signs": "differ, but only by RPBE's"}, "clean": {"rev-vdW-DF2": -1.52, "r²SCAN+rVV10": -1.8, "optB88-vdW": -1.54, "RPBE": -0.54}}, "top_above_the_products_eV": {"covered": {"rev-vdW-DF2": 1.4, "r²SCAN+rVV10": 1.49, "optB88-vdW": 1.39, "RPBE": 1.45, "range": "0.10 eV, 7% of their mean size (0.10 eV without RPBE)"}, "clean": {"rev-vdW-DF2": 2.06, "r²SCAN+rVV10": 2.23, "optB88-vdW": 2.06, "RPBE": 2.16}}, "reaction_energy_eV": {"covered": {"rev-vdW-DF2": -0.99, "r²SCAN+rVV10": -1.11, "optB88-vdW": -0.88, "RPBE": -0.41, "range": "0.70 eV, 83% of their mean size (0.23 eV without RPBE)", "signs": "agree"}, "clean": {"rev-vdW-DF2": -1.83, "r²SCAN+rVV10": -1.98, "optB88-vdW": -1.85, "RPBE": -1.63}}, "rise_of_the_top_from_the_clean_face_eV": {"rev-vdW-DF2": 1.29, "r²SCAN+rVV10": 1.36, "optB88-vdW": 1.33, "RPBE": 1.8, "range": "0.51 eV, 35% of their mean size (0.07 eV without RPBE)", "signs": "agree"}, "rates": {"about": "By transition-state theory, at kT/h over the highest in free energy of the top and the two sides, with no tunnelling, diffusion or count of equivalent paths. Where two fragments meet, a constant is per site, and is to be multiplied by both coverages. The adsorbate's atoms vibrate harmonically on a rigid slab, with imaginary modes and those under 50 cm⁻¹ raised to that, which understates the entropy of what is loosely bound. They leave out the layer's own vibrations and the entropy of its arrangements.", "°C": [200, 300, 400], "forward": {"rev-vdW-DF2_zero_point_change_to_the_top_eV": -0.09, "rev-vdW-DF2_prefactor_over_the_top_at_300_°C_per_s": "4.9e+11", "log10_rate_constant_per_s": {"rev-vdW-DF2": [8.3, 8.9, 9.4], "r²SCAN+rVV10": [8.5, 9.1, 9.5], "optB88-vdW": [7.3, 8.1, 8.6], "RPBE": [1.6, 3.4, 4.6], "range": [6.9, 5.7, 4.9], "range_without_RPBE": [1.2, 1.0, 0.9]}}, "backward": {"rev-vdW-DF2_zero_point_change_to_the_top_eV": 0.0, "rev-vdW-DF2_prefactor_over_the_top_at_300_°C_per_s": "7.6e+12", "log10_rate_constant_per_s": {"rev-vdW-DF2": [-2.1, 0.6, 2.4], "r²SCAN+rVV10": [-3.1, -0.3, 1.7], "optB88-vdW": [-1.9, 0.7, 2.5], "RPBE": [-2.6, 0.2, 2.1], "range": [1.2, 1.0, 0.8], "range_without_RPBE": [1.2, 1.0, 0.8]}}, "from_the_gas": {"about": "Of an ideal gas that is trapped at every collision, and then either leaves or takes this step, on 15 sites a nm². It assumes a free way to where the path begins, which may be a ready hole in the layer, so the real chance may be orders of magnitude lower.", "collisions_per_site_and_s_at_10_Pa": [12000.0, 11000.0, 10000.0], "log10_chance_per_collision_if_the_way_in_is_free": {"rev-vdW-DF2": [-2.8, -3.1, -3.4], "r²SCAN+rVV10": [-0.7, -1.3, -1.8], "optB88-vdW": [-2.9, -3.2, -3.5], "RPBE": [-18.6, -16.3, -14.5], "range": [17.9, 15.0, 12.7], "range_without_RPBE": [2.2, 1.9, 1.7]}}}, "in_rev-vdW-DF2": {"apart": {"HCOOH*": "O to 2 Mo", "HCO*": "C to 2 Mo; O to 2 Mo", "OH*": "O to 3 Mo"}, "along_the_path": {"before": {"eV_against_the_top_on_the_structures_mesh": -0.14, "parting_C2–O4_Å": 1.5, "bonded": "O to 2 Mo (×2); C to 1 Mo"}, "top": {"eV_against_the_top_on_the_structures_mesh": 0.0, "parting_C2–O4_Å": 1.85, "bonded": "O to 2 Mo (×2); C to 2 Mo"}, "after": {"eV_against_the_top_on_the_structures_mesh": -0.98, "parting_C2–O4_Å": 3.05, "bonded": "O to 2 Mo; C to 3 Mo; O to 3 Mo"}}, "at_the_top": {"bonds_to_the_slab_Å": {"O1–Mo(s)": [2.12, 2.19], "C2–Mo(s)": [2.22, 2.69], "O4–Mo(s)": [2.18, 2.26]}, "own_bonds_Å": {"O1–C2": 1.35, "C2–H3": 1.1, "O4–H5": 0.99}, "bader_charge_e": -1.05, "bader_charges_e": {"O1": -1.11, "C2": 0.43, "H3": 0.1, "O4": -1.05, "H5": 0.59}, "work_function_eV": {"the_layer_alone": 5.55, "with_it": 5.63}, "wavenumbers_cm-1": "312i 234 242 287 342 399 485 495 597 845 1005 1073 1310 2936 3462", "to_the_nearest_spectators_Å": ["H5–F(l) 2.18", "H3–F(l) 2.19", "H5–F(l) 2.51"], "structure_Å": "O1 0.00 0.00 0.70; C2 -0.96 -0.93 0.52; H3 -1.51 -1.08 1.46; O4 -0.05 -2.53 0.57; H5 0.59 -2.67 1.31; Mo(s) -0.53 1.37 -0.81; Mo(s) 1.46 -0.52 -0.84; Mo(s) -1.63 -1.22 -1.58; Mo(s) 0.35 -3.08 -1.59; Mo(s) -1.65 -3.87 -0.05; F(l) 2.38 -1.50 0.92; F(l) -2.62 -2.97 1.55; F(l) 2.42 -4.10 0.36"}}, "notes": ["In RPBE the reactant lies above the free molecule at this structure, so barriers and rates from that state mean little there."], "doubts": ["The barrier to getting through the layer from the gas has no estimate here, and may be what limits this step."], "run_times": ["a search for a fragment's layers with the learned potential PET-MAD (92 atoms): 2,393 s on 16 vCPUs (AMD EPYC).", "anneals by molecular dynamics, and relaxations with a learned potential, and not DFT (78 atoms): 131 s on one shared H100.", "relaxations with a learned potential, and not DFT (78 atoms): 2 s on one shared H100.", "rev-vdW-DF2 relaxation of a slab in our DFT code, 4 runs (78 atoms): 88 to 220 s each on 16 vCPUs (AMD EPYC).", "rev-vdW-DF2 single point on a slab in our DFT code, with a search for lower electronic states, 3 runs (78 to 83 atoms): 23 to 655 s each on 16 vCPUs (AMD EPYC, Intel Xeon).", "a search for a fragment's poses with the learned potential PET-MAD (71 atoms): 361 s on 16 vCPUs (Intel Xeon).", "a search for a step's saddles with the learned potential PET-MAD, 2 runs (71 to 83 atoms): 529 to 1,372 s each on 16 vCPUs (AMD EPYC, Intel Xeon).", "a search for a fragment's poses among spectators with the learned potential PET-MAD (83 atoms): 294 s on 16 vCPUs (AMD EPYC).", "rev-vdW-DF2 search for a saddle and its ends in our DFT code, with the learned potential PET-MAD choosing the steps (83 atoms): 998 s on 16 vCPUs (AMD EPYC).", "r²SCAN+rVV10 single point on a slab in our DFT code, with a search for lower electronic states, 2 runs (78 to 83 atoms): 177 to 198 s each on 16 vCPUs (AMD EPYC).", "optB88-vdW single point on a slab in our DFT code, with a search for lower electronic states, 2 runs (78 to 83 atoms): 78 to 85 s each on 16 vCPUs (AMD EPYC, Intel Xeon).", "RPBE single point on a slab in our DFT code, with a search for lower electronic states, 2 runs (78 to 83 atoms): 56 to 149 s each on 16 vCPUs (AMD EPYC, Intel Xeon).", "rev-vdW-DF2 force constants of an adsorbate by finite differences in our DFT code (83 atoms): 1,125 s on 16 vCPUs (Intel Xeon)."]}